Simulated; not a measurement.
{"formula": "Rh8Ir", "space_group": "I4/mmm", "property": "relaxed structure and formation energy", "method": {"name": "r²SCAN", "program": "dft", "known_error": "On alloys and other crystals with few anions or none in our tests, it missed measured formation enthalpies by 0.05 eV per atom and volumes by 1.5% on average. Its competing phases and elements may have used any of our builds. Put on one zero, their energies agreed within 0.13 meV per atom in nine of ten, but about one magnetic run in fifty ended in another state."}, "notes": ["A learned potential took the relaxation's first steps, and DFT finished it. No distortion of lower symmetry was looked for, except any that an order of spins or orbitals brings, so the crystal may be unstable against one.", "The values with spin–orbit coupling rest on a further run, with no atom moved. All the others leave it out.", "The hull is built from a list of measured and predicted phases of these elements, in the same method. Most of those were relaxed by a learned potential and then loosely by DFT, which in a few left the potential's cell as it was.", "In our tests the cohesive energies of 22 transition metals missed by 0.4 eV per atom on average, and a compound carries its elements' errors in proportion.", "The states at the Fermi level are averaged over about 0.1 eV.", "A label such as Rh1 counts that element's sites, in the structure's order.", "The formation energy is relative to fcc Rh and fcc Ir.", "Our list of phases has no other structure of this formula, so none was compared."], "values": {"formation_energy_eV_per_atom": -0.01, "energy_above_hull_meV_per_atom": 0, "cohesive_energy_eV_per_atom": 5.64, "band_gap_eV": 0.0, "states_at_fermi_level_per_eV_per_atom": 1.11, "unenhanced_sommerfeld_coefficient_mJ_per_K2_per_mol_of_atoms": 2.61, "density_g_per_cm3": 13.61, "volume_Å3_per_atom": 13.77, "magnetic_order": "none", "formation_energy_with_spin_orbit_eV_per_atom": -0.016, "band_gap_with_spin_orbit_eV": 0.0, "states_at_fermi_level_with_spin_orbit_per_eV_per_atom": 1.09, "dimensions_of_bonding": 3, "is_polar": false, "nearest_neighbours_Å": {"Rh–Rh": 2.67, "Rh–Ir": 2.68}, "neighbours": {"Rh1": "10 Rh at 2.67 to 2.71 Å and 2 Ir at 2.68 Å [cuboctahedron]", "Rh2": "1 Ir at 2.68 Å and 11 Rh (4 at 2.69 and 7 at 2.70 Å) [cuboctahedron]", "Ir": "12 Rh at 2.68 Å [cuboctahedron]"}, "shortest_distances_of_other_pairs_Å": {"Ir–Ir": 3.81}, "lowest_mixture_of_other_formulas": [{"formula": "Rh4Ir", "space_group": "I4/m", "share_of_atoms": 0.556, "formation_energy_eV_per_atom": -0.018, "structure_is_from": "Alexandria"}, {"formula": "Rh", "share_of_atoms": 0.444}], "energy_above_that_mixture_meV_per_atom": 0}, "structure": {"cell": {"a": 8.07, "c": 3.806}, "sites": [["Rh", "8h", 0.3347, 0.3347, 0], ["Rh", "8i", 0.3327, 0, 0], ["Ir", "2a", 0, 0, 0]], "relaxed_in": "r²SCAN", "before_relaxation": {"source": "a calculated one from the Open Quantum Materials Database", "space_group": "I4/mmm", "cell": {"a": 8.131, "c": 3.829}, "sites": [["Rh", "8h", 0.3348, 0.3348, 0], ["Rh", "8i", 0.3326, 0, 0], ["Ir", "2a", 0, 0, 0]]}}, "notes_on_the_results": {"notes": ["The relaxed crystal is itself among the listed phases, one from OQMD.", "No lower state came from starting with parallel or opposed spins."]}, "run_times": {"relaxation_and_ground_state": ["The learned potential PET-MAD, first guess at the structure, which DFT may not use (9 atoms): 13 s on 4 vCPUs (AMD EPYC).", "r²SCAN single point, 14 runs: from 7 s (9 atoms, 81 k-points, spin-polarised) to 34 s (18 atoms, 160 k-points, spin-polarised, light settings) on 4 vCPUs (AMD EPYC), summing to 4.4 min.", "r²SCAN single point, 4 runs (spin-polarised, light settings): from 10 s to 16 s (both of those: 9 atoms, 320 k-points) on 16 vCPUs (AMD EPYC), summing to 53 s.", "r²SCAN relaxation (9 atoms, 320 k-points, 5 steps): 17 s on 4 vCPUs (AMD EPYC).", "r²SCAN single point with band energies (9 atoms, 360 k-points, bands at 159 k-points): 20 s on 4 vCPUs (AMD EPYC).", "r²SCAN single point with density of states (9 atoms, 192 k-points, 1,536-point k-mesh for the density of states): 21 s on 4 vCPUs (AMD EPYC).", "r²SCAN+SOC single point with density of states (9 atoms, 192 k-points, 1,536-point k-mesh for the density of states): 29 s on 16 vCPUs (AMD EPYC).", "Together these used 44 vCPU-minutes."]}}